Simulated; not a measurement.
{"formula": "V2Fe3Pt4", "space_group": "C2/m", "property": "magnetic moments under pressure", "method": {"name": "r²SCAN, from cells of slightly less and more volume with the shape and atoms relaxed, at 0 K", "program": "dft", "known_error": "In our tests of r²SCAN on three strongly magnetic metals, the net moment's fall with pressure was within 12% of the measured one in two of them, but three times too small in YFe₂, and in 29 crystals whose d ln m/d ln V was 1 or more, another meta-GGA found no magnetic order in half, and typically differed by a factor of two in the rest."}, "notes": ["The values leave out spin–orbit coupling.", "The remaining notes are on the crystal's structure and ground state.", "r²SCAN puts the magnetic metals Cr, Fe and Co too low in energy beside many of their compounds, so one that has been made can seem unstable, most of all where that element is among its competing phases.", "r²SCAN can give a metal moments that are too large, or that the real one lacks, and can choose the wrong order."], "values": {"log_moment_slope_with_log_volume": 1.03, "hydrostatic_bulk_modulus_GPa": 202}, "structure": {"cell": {"a": 8.556, "b": 3.871, "c": 8.013, "beta": 108.99}, "sites": [["V", "4i", 0.3229, 0, 0.7678], ["Fe", "2a", 0, 0, 0], ["Fe", "4i", 0.3392, 0, 0.4468], ["Pt", "4i", 0.0119, 0, 0.3335], ["Pt", "4i", 0.3357, 0, 0.1109]], "relaxed_in": "r²SCAN", "starting_structure": "a calculated one from the Alexandria database"}, "ground_state": {"method": "r²SCAN", "program": "dft", "energy_above_hull_meV_per_atom": 41, "magnetic_order": "ferrimagnetic"}, "notes_on_the_results": {"notes": ["With 2% less and more volume (steps of 0.02 in ln V), and the shape and atoms relaxed, in the same magnetic order, the pressure changes by +4.24 and −3.84 GPa, which is a bulk modulus of 202 GPa. Each 1% of volume changes a by 0.31%, b by 0.35% and c by 0.33%, and the angles too.", "The integral of the spin density's size, which is 1.62 μB per atom, changes by −2.08% when squeezed and by +2.03% when stretched, so d ln m/d ln V is 1.03. The net moment changes by +0.019 and −0.023 μB per formula unit."]}, "run_times": {"this_property": ["r²SCAN relaxation in a fixed cell, 9 runs (9 atoms, 675 k-points, spin-polarised): from 22 s (3 steps) to 2.5 min (4 steps) on 16 vCPUs, summing to 9.0 min."]}}